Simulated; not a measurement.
{"formula": "YNbAsO", "space_group": "P4/nmm", "property": "relaxed structure and formation energy", "method": {"name": "r²SCAN", "program": "dft", "known_error": "On compounds other than oxides and halides in our tests, it missed measured formation enthalpies by 0.06 eV per atom and volumes by 1.6% on average. Its competing phases and elements may have used any of our builds. Put on one zero, their energies agreed within 0.13 meV per atom in nine of ten, but about one magnetic run in fifty ended in another state."}, "notes": ["A learned potential took the relaxation's first steps, and DFT finished it. No distortion of lower symmetry was looked for, except any that an order of spins or orbitals brings, so the crystal may be unstable against one.", "The hull is built from a list of measured and predicted phases of these elements, in the same method. Most of those were relaxed by a learned potential and then loosely by DFT, which in a few left the potential's cell as it was.", "In our tests the cohesive energies of 22 transition metals missed by 0.4 eV per atom on average, and a compound carries its elements' errors in proportion.", "The states at the Fermi level are averaged over about 0.1 eV.", "Our list of phases has no other structure of this formula, so none was compared."], "caution": "Some of these results are doubtful; see the notes after them.", "structure": {"origin_choice": 2, "cell": {"a": 3.951, "c": 9.05}, "sites": [["Y", "2c", 0.25, 0.25, 0.3806], ["Nb", "2a", 0.75, 0.25, 0], ["As", "2c", 0.25, 0.25, 0.8025], ["O", "2b", 0.75, 0.25, 0.5]], "relaxed_in": "r²SCAN", "before_relaxation": {"source": "a calculated one from the Open Quantum Materials Database", "space_group": "P4/nmm", "origin_choice": 2, "cell": {"a": 3.968, "c": 9.025}, "sites": [["Y", "2c", 0.25, 0.25, 0.3788], ["Nb", "2a", 0.75, 0.25, 0], ["As", "2c", 0.25, 0.25, 0.801], ["O", "2b", 0.75, 0.25, 0.5]]}}, "values": {"formation_energy_eV_per_atom": -2.115, "energy_above_hull_meV_per_atom": 93, "cohesive_energy_eV_per_atom": 6.18, "band_gap_eV": 0.0, "states_at_fermi_level_per_eV_per_atom": 0.4, "unenhanced_sommerfeld_coefficient_mJ_per_K2_per_mol_of_atoms": 0.95, "density_g_per_cm3": 6.41, "volume_Å3_per_atom": 17.66, "magnetic_order": "antiferromagnetic", "kind_of_order_is_decided_in_this_method": false, "net_moment_μB_per_formula_unit": 0.0, "dimensions_of_bonding": 3, "is_polar": false, "nearest_neighbours_Å": {"Y–O": 2.25, "Nb–As": 2.66}, "neighbours": {"Y": "4 O at 2.25 Å and 4 As at 3.25 Å [1 more As at 3.82 Å]", "Nb": "4 As at 2.66 Å and 4 Nb at 2.79 Å [NbAs₄ tetrahedron, angles 96 to 117°]", "As": "4 Nb at 2.66 Å and 4 Y at 3.25 Å", "O": "4 Y at 2.25 Å"}, "shortest_distances_of_other_pairs_Å": {"Y–Y": 3.53, "Y–Nb": 3.97}, "lowest_mixture_of_other_formulas": [{"formula": "Y2O3", "space_group": "Ia-3", "share_of_atoms": 0.417, "formation_energy_eV_per_atom": -3.871, "structure_is_from": "the Materials Project"}, {"formula": "Nb2As", "space_group": "Pnnm", "share_of_atoms": 0.25, "formation_energy_eV_per_atom": -0.64, "structure_is_by_analogy": true}, {"formula": "NbAs", "space_group": "I4_1md", "share_of_atoms": 0.167, "formation_energy_eV_per_atom": -0.792, "structure_is_from": "the Materials Project"}, {"formula": "YAs", "space_group": "Fm-3m", "share_of_atoms": 0.167, "formation_energy_eV_per_atom": -1.816, "structure_is_from": "the Materials Project"}], "energy_above_that_mixture_meV_per_atom": 93}, "notes_on_the_results": {"notes": ["Through its 4 As and 4 O, Y shares faces with 4 Y, edges with 4 Y and 4 Nb, and corners with 4 Y and 8 Nb. Through its 4 As, Nb shares edges with 4 Y and 4 Nb, and corners with 8 Y and 4 Nb (Nb–As–Nb 96°).", "The formation energy is relative to hcp Y (ferromagnetic in r²SCAN, unlike the real metal; the moments lower that metal by about 40 meV per Y atom), bcc Nb, black As (not its usual form) and O₂ molecules.", "The magnetic order is undecided, since the lowest states are too close to rank with confidence. Only some starts reach its moments, and DFT often gives such a metal moments that the real one lacks, so this one's may not be real."]}, "run_times": {"relaxation_and_ground_state": ["The learned potential PET-MAD, first guess at the structure, which DFT may not use (8 atoms): 18 s on 4 vCPUs (AMD EPYC).", "r²SCAN single point, 14 runs: from 5 s (8 atoms, 64 k-points, spin-polarised) to 27 s (16 atoms, 128 k-points, spin-polarised, light settings) on 4 vCPUs, summing to 3.3 min.", "r²SCAN single point, 6 runs (spin-polarised): from 13 s (16 atoms, 128 k-points, light settings) to 30 s (32 atoms, 81 k-points, light settings) on 16 vCPUs (AMD EPYC), summing to 1.8 min.", "r²SCAN relaxation (8 atoms, 256 k-points, 4 steps): 9 s on 4 vCPUs (AMD EPYC).", "r²SCAN relaxation, 4 runs (5 steps): from 9 s (8 atoms, 648 k-points) to 18 s (16 atoms, 128 k-points, spin-polarised) on 16 vCPUs (AMD EPYC), summing to 48 s.", "r²SCAN single point with band energies (16 atoms, 324 k-points, bands at 111 k-points, spin-polarised): 27 s on 16 vCPUs (AMD EPYC).", "Together these used 63 vCPU-minutes."]}}